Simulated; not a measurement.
{"formula": "Y3Co2Pd", "space_group": "P4/mmm", "property": "magnetocrystalline anisotropy and orbital moments", "method": {"name": "r²SCAN with spin–orbit coupling, in the projected form, by second variation, summed by tetrahedra", "program": "dft", "known_error": "On 20 ferromagnetic metals in our tests, given their measured structures and orders, it had the measured easy direction for 16 and the anisotropy constant within a factor of two for 10, but another order can reverse its sign. r²SCAN has no unique form for spins that can tilt. On 60 random magnets with small cells, in the DFT code but with smearing, older PAW data and coarser k-meshes, the spin–orbit part in its multicollinear form, which we trust less, differed from the projected form's by a median of 21%, and had the other sign for 6. In the projected form, second variation came within 10% of self-consistent runs for 56 of the 58 of those that had both."}, "notes": ["The anisotropy is for 0 K, and includes the dipolar energy. We haven't tested the orbital moments against measurements.", "An element's sites are numbered as they come in the structure.", "The remaining notes are on the crystal's structure and ground state.", "r²SCAN puts the magnetic metals Cr, Fe and Co too low in energy beside many of their compounds, so one that has been made can seem unstable, most of all where that element is among its competing phases.", "r²SCAN can give a metal moments that are too large, or that the real one lacks, and can choose the wrong order."], "structure": {"cell": {"a": 3.434, "c": 10.248}, "sites": [["Y", "1a", 0, 0, 0], ["Y", "2g", 0, 0, 0.3257], ["Co", "2h", 0.5, 0.5, 0.1684], ["Pd", "1d", 0.5, 0.5, 0.5]], "relaxed_in": "r²SCAN", "starting_structure": "a calculated one from the Alexandria database"}, "values": {"anisotropy_constant_MJ_per_m3": -0.13, "anisotropy_energy_meV_per_magnetic_atom": -0.051, "easy_plane_at_right_angles_to": "c", "direction_is_clear_of_the_k_point_error": true, "spin_magnetisation_T": 0.12, "orbital_moments_μB": {"spins along c": {"Y1": -0.012, "Y2": -0.007, "Co": 0.054, "Pd": -0.003}, "spins along a": {"Y1": -0.011, "Y2": -0.006, "Co": 0.057, "Pd": 0.006}}}, "ground_state": {"method": "r²SCAN", "program": "dft", "energy_above_hull_meV_per_atom": 7, "magnetic_order": "ferromagnetic"}, "notes_on_the_results": {"notes": ["Spin–orbit coupling is added to the collinear state by second variation. In r²SCAN the spin moments within atomic spheres are Y1 −0.29, Y2 −0.17, Co 1.46 μB.", "The spins lie in the plane at right angles to c. Along c they cost 0.051 meV per magnetic atom more, so K = −0.134 MJ/m³, to within about 0.011 from the k-points and how they are summed.", "In meV per magnetic atom, the energy along a less that along c is made of −0.048 from spin–orbit coupling in second variation with smearing, +0.000 from removing the smearing and −0.002 from the dipolar fields between the atoms (without a sample's shape). Half the change in each element's spin–orbit energy is Y −0.012, Co −0.044, Pd +0.008. That splits what two elements cause together equally between them, and would add up to the first part if second order were exact.", "Orbital moments are means over a site's atoms, projected on orthogonalised (Löwdin) atomic orbitals, in second variation, and positive where parallel to the atom's spin.", "The anisotropy field 2|K|/M would be 2.93 T, but no field, magnetic hardness or energy product is given as a value where μ₀M is under 0.2 T.", "The dipolar part is summed over the spin density of the run without spin–orbit coupling. It leaves out each atom's field on itself, taking an atom to be all the points that lie nearest to it. With touching spheres as the atoms, it would be −0.001 meV per magnetic atom, in place of −0.002.", "In its projected form, r²SCAN sees the spin density only along the direction that is being tested, so a tilt of the spins away from that direction has no exchange field.", "The finest k-mesh has 3,456 points. The directions' energies are summed on it by tetrahedra, which have no smearing but converge more slowly with the k-mesh. The density, the spin and orbital moments and the elements' shares have a Gaussian smearing of 0.1 eV. The PAW data and the cutoff, of 561 eV, are the defaults of the DFT code."]}, "run_times": {"this_property": ["r²SCAN single point (6 atoms, 432 k-points, spin-polarised): 16 s on 4 vCPUs (Intel Xeon).", "NumPy and SciPy, dipolar sum over the spin density: 3 s on 4 vCPUs (Intel Xeon).", "r²SCAN single point with force-theorem magnetic anisotropy, continued from the converged state (6 atoms, 432 k-points, 3,456-point k-mesh for the non-self-consistent bands, spin-polarised): 2.3 min on 4 vCPUs (Intel Xeon).", "Together these used 11 vCPU-minutes."]}}